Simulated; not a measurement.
{"material": "amorphous Nb₅₈Si₄₂ oxide", "nominal_atomic_percent": {"Nb": 17.63, "O": 69.6, "Si": 12.77}, "how_its_cells_were_made": "The learned potential PET-MAD-S 1.6 cooled 6 melts of about 102 atoms (starting temperature 3700 to 4400 K) at 82 to 97 K/ps, with its pressure corrected to DFT's, to 45% of their starting temperature, and then to 300 K in a few ps. VASP, in r²SCAN+rVV10 without spin, then relaxed each glass's atoms and volume at 0 K. Springs kept the hot anions from pairing. So fast a quench leaves more disorder than a real glass has, and the composition may really crystallise or unmix.", "cells": 6, "density": {"method": "The volume that VASP's r²SCAN+rVV10 gave after the learned potential's quench.", "known_error": "It was 4% from the measured density (root mean square) in 45 oxide glasses and dense films.", "caution": "Some of these results are doubtful; see the notes after them.", "g_per_cm3": 3.37, "notes_on_the_results": {"caution": ["In cells 3 and 4, 7.9 to 9.2% of the volume lies over 2.2 Å from any atom, where another cell of this glass has 1%. Such holes can put the density, the conductivity and the dielectric constants far under a dense film's."]}}, "thermal_conductivity": {"method": "Calculated by the harmonic theory of Allen and Feldman, in r²SCAN+rVV10 without spin, by our plane-wave PAW DFT code. That relaxed each cell's atoms again at its volume, to 0.003 eV/Å, and found its force constants by perturbation theory, at 500 eV and Γ. They were interpolated to 4×4×4 wavevectors, with the long-ranged forces of the Born charges. A mode's diffusivity sums its couplings to the others by the heat flux, and we gave that sum's delta function a Gaussian's standard deviation of 1.2 meV, which is four spacings of the lower half of the modes. The modes have Bose–Einstein statistics, and the structure is frozen at every temperature. Anharmonicity, the long free paths of sound waves, any electrons' heat and a film's interfaces are left out.", "known_error": "It usually reads low, and it failed its check on films. For about 55 bulk oxide glasses at room temperature, it gave a median 0.8 of the measured value, and 0.65 to 1.1 for eight in ten. About a quarter of those were measured as diffusivities, which we multiplied by our own heat capacities. For 19 oxide and nitride films the median was 0.8 too, but that range was 0.5 to 1.6, and it predicted the changes between one laboratory's films no better than assuming none. In–Zn and In–Ga–Zn oxides read 0.45 to 0.75, and no oxide of Hf or Zr could be checked. Other temperatures are nearly unchecked, and the cold values can be much lower still, as Si₃N₄'s was at 100 K.", "numerical_tests": "In tests on three to fourteen oxide cells each, other k-points, a higher cutoff or HSE06 moved the value at 300 K by under 2%. Twice the atoms moved Al₂O₃'s by 2%, and SiO₂'s by −1 ± 8%. VASP's force constants, with our own sum, agreed within 3% in two cells.", "cautions": ["Some of these results are doubtful; see the notes after them."], "at_300_k_w_per_m_k": 0.693, "its_standard_error_over_the_cells": 0.03, "by_cell_at_300_k_w_per_m_k": {"1": 0.736, "2": 0.721, "3": 0.591, "4": 0.687, "5": 0.765, "6": 0.66}, "thermal_diffusivity_at_300_k_mm2_per_s": 0.378, "by_temperature_w_per_m_k": {"100 K": 0.371, "150 K": 0.495, "200 K": 0.581, "250 K": 0.645, "300 K": 0.693, "400 K": 0.76, "500 K": 0.801, "600 K": 0.828}, "notes_on_the_results": {"cautions": ["In cells 2 and 6, some interpolated modes away from Γ are imaginary, and are left out."]}}, "minimum_thermal_conductivity": {"method": "Cahill and Pohl's formula, for comparison, with the speeds of sound from Voigt's averages of VASP's r²SCAN+rVV10 elastic constants. For those a learned potential proposed how the ions follow a strain.", "known_error": "For about 75 oxides and nitrides, the value at 300 K was a median 1.0 times the measured one, and 0.7 to 1.6 for eight in ten. Such cells' Young's moduli average about a fifth under the measured ones, so the speeds are probably a tenth low.", "longitudinal_and_transverse_speeds_km_per_s": [4.61, 2.66], "at_300_k_w_per_m_k": 0.82, "at_high_temperature_w_per_m_k": 0.9}, "thermodynamics": {"method": "Our harmonic sums over the same r²SCAN+rVV10 modes of our DFT code, at constant volume.", "known_error": "They weren't checked against measurements. They leave out anharmonicity, expansion, the glass transition and the configurational entropy.", "heat_capacity_j_per_g_k": {"100 K": 0.218, "150 K": 0.33, "200 K": 0.419, "250 K": 0.489, "300 K": 0.545, "400 K": 0.623, "500 K": 0.674, "600 K": 0.706}, "vibrational_entropy_at_300_k_j_per_k_and_mole_of_atoms": 17.6, "zero_point_energy_mev_per_atom": 84.6}, "vibrations": {"method": "Our sums over the same harmonic r²SCAN+rVV10 modes and Allen–Feldman diffusivities of our DFT code, with the cells pooled. A participation ratio is 1 where all atoms share a mode's energy equally.", "known_error": "They weren't checked against measurements. In four cells of various glasses, VASP's wavenumbers agreed within about 5 cm⁻¹ (root mean square). So small a cell describes the lowest band poorly, and overstates a localised mode's participation ratio.", "columns": ["per cent of the modes", "their mean diffusivity in mm²/s", "per cent of the conductivity at 300 K", "their mean participation ratio at Γ", "per cent of the infrared intensity at Γ, by the Born charges of every cell"], "by_wavenumber_per_cm": {"0 to 100": [8.4, 0.709, 23.0, 0.36, 0.5], "100 to 200": [14.7, 0.497, 27.2, 0.44, 2.8], "200 to 300": [15.8, 0.374, 20.5, 0.43, 7.2], "300 to 400": [13.9, 0.271, 11.8, 0.38, 10.2], "400 to 500": [10.5, 0.206, 5.9, 0.31, 9.7], "500 to 600": [7.5, 0.203, 3.4, 0.23, 11.7], "600 to 700": [6.8, 0.226, 2.8, 0.21, 13.3], "700 to 800": [5.2, 0.281, 2.1, 0.22, 11.0], "800 to 900": [4.9, 0.229, 1.3, 0.16, 11.5], "900 to 1000": [4.7, 0.247, 1.0, 0.16, 10.9], "1000 to 1100": [4.9, 0.245, 0.8, 0.15, 7.7], "1100 to 1200": [2.5, 0.135, 0.2, 0.08, 3.3], "1200 to 1300": [0.2, 0.022, 0.0, 0.03, 0.2]}}, "dielectric_response": {"method": "Perturbation theory in r²SCAN+rVV10 by our DFT code, on a shifted 2×2×2 mesh, with the ions' part from the harmonic modes at Γ. One soft mode can dominate that part in a cell, so these are medians over every cell.", "known_error": "These weren't themselves checked against measurements. In 356 oxide cells both constants were a median 2% above those of a method in VASP, whose static constant erred by about 25% against measured oxides. That one was 1.6 to 1.8 times too high for five of nine films with much La or Zr, and only 0.4 to 0.6 of the four highest measured constants, those of Nb₂O₅, SrTa₂O₆, LaLuO₃ and a bismuth borate.", "electronic_dielectric_constant": 3.29, "static_dielectric_constant": 12.5, "mean_born_charges_e": {"Nb": 5.64, "O": -2.12, "Si": 3.81}}, "run_times": ["r²SCAN+rVV10 relaxation, perturbation theory with a field and Allen–Feldman sums in our DFT code, 6 runs (102 atoms): 555 to 1,349 s each on 16 vCPUs (AMD EPYC)."]}